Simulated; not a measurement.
{"formula": "NaLa2RuO6", "space_group": "P2_1/c", "property": "altermagnetism and spin splitting", "method": {"name": "r²SCAN", "program": "dft", "known_error": "Its classing of a given order agreed with a second analysis for all 137 antiferromagnets in our tests, and r²SCAN overstated the largest splitting by 40% in the one metal that we set against photoemission (Yang et al., arXiv:2405.12575)."}, "notes": ["These values belong to the calculated collinear order, which may well not be the real one, and another order would have others.", "A mean splitting is over a k-mesh with points where symmetry allows no splitting, which in our tests made it typically 5% too low, and can hide most of a small one.", "The remaining notes are on the crystal's structure and ground state.", "r²SCAN can choose the wrong magnetic order, or give one to a crystal that really has none."], "caution": "Some of these results are doubtful; see the notes after them.", "values": {"is_altermagnet": true, "largest_spin_moment_within_a_sphere_μB": 1.58, "wave_type": "d", "mean_splitting_in_the_top_1_eV_of_filled_states_eV": 0.019, "mean_splitting_in_the_bottom_1_eV_of_empty_states_eV": 0.009, "largest_splitting_in_those_filled_states_eV": 0.129, "is_clearly_below_other_sorts_of_order": false, "best_other_order_less_best_altermagnet_meV_per_magnetic_atom": -0.1}, "measured": ["Measured: ordered moment 1.87 μB (monoclinic double perovskite, for Ru, 4 K, neutron powder diffraction).", "Measured: ordered moment 1.87 μB (for Ru, at 4 K, by neutron diffraction, on a powder)."], "structure": {"cell": {"a": 5.604, "b": 5.929, "c": 9.745, "beta": 124.61}, "sites": [["Na", "2a", 0, 0, 0], ["La", "4e", 0.2317, 0.0641, 0.7476], ["Ru", "2d", 0.5, 0, 0.5], ["O", "4e", 0.1657, 0.1759, 0.4518], ["O", "4e", 0.2692, 0.7221, 0.4393], ["O", "4e", 0.3748, 0.041, 0.2693]], "relaxed_in": "r²SCAN", "starting_structure": "a measured one from the Crystallography Open Database"}, "ground_state": {"method": "r²SCAN", "program": "dft", "energy_above_hull_meV_per_atom": 0, "magnetic_order": "antiferromagnetic"}, "notes_on_the_results": {"notes": ["In the calculated order, spins are parallel out to 5.60 Å, and opposed in all of the Ru–Ru pairs at 5.70 Å and in all at 5.74 Å. The real crystal's pattern can be another.", "It is an altermagnet, of d-wave type. No translation or inversion takes one spin's atoms to the other's, but a twofold screw rotation does. So the two spins' bands are split, with a sign that changes across two surfaces through Γ. Of the orders that were searched, the best that isn't an altermagnet lies within 0.5 meV per Ru of it, which is too close to rank. That compares the best order of each sort on the structure and k-points of the search's rougher runs, and so leaves out what each gains by relaxing. An order that alternates from cell to cell is no altermagnet. For each of the 7 distinct ways to double the cell, the one that is most like this order was also run, with no atom moved from this order's own relaxed structure. The lowest of those, which alternates across the (110) planes, lies within 0.5 meV per Ru of it, which is too close to rank. The energy that is given for the best other order counts the lowest of the doubled cells too.", "The splittings leave out spin–orbit coupling, and are between each band and the same band of the other spin at its k-point. The largest splitting found in the top 1 eV of the filled states is 0.13 eV, between −1.09 and −0.96 eV from the valence top, at a point near k = (0.3, 0.3, −0.18). Bands are paired in order of energy, which understates a splitting where they cross. Here k is in the reciprocal axes of the conventional cell.", "The remaining notes are on the crystal's structure and ground state.", "Without a U, the gap in r²SCAN of a compound with moments on an open d shell can be several times too narrow.", "The ground state leaves out spin–orbit coupling, which is strong on Ru, and can change or remove the moments, and with them the order and any gap."]}, "run_times": {"this_property": ["r²SCAN single point, 8 runs (spin-polarised): from 18 s to 51 s (both of those: 40 atoms, 48 k-points) on 16 vCPUs (AMD EPYC), summing to 4.5 min."]}}